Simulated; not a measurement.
{"formula": "Na2PbUSe4", "space_group": "P2/m", "property": "effective masses", "method": {"name": "r²SCAN+rVV10 without spin–orbit coupling or phonons, as the bare bands' conductivity masses, averaged over each edge's carriers at 300 K", "program": "The DFT code and BoltzTraP2 26.3.1"}, "notes": ["A carrier's mass is the harmonic mean over directions.", "The distance to the next band is the least at one k-point, among the states within 0.1 eV of the edge.", "The moments are held in their order, which a real crystal may have lost at 300 K. Another order, even of nearly the same energy, can halve or double a heavy mass.", "Values are capped at 50 mₑ. A heavier mass is only rough, and the interpolation's noise can make it far too light.", "In reality an actinide's 5f bands are much changed by spin–orbit coupling and by correlation, which are left out, so the figures for any edge that is made of them are only a rough guide.", "The remaining notes are on the crystal's structure and ground state.", "A partly filled 5f shell has several states in r²SCAN, and a calculation can end in one that is up to 0.1 eV per atom above the lowest, with another gap and another ranking of the magnetic orders.", "The ground state's moments on uranium are the spins alone, without the orbital moments that spin–orbit coupling brings. The real moments on uranium, and their order, may be quite different, or they may vanish.", "r²SCAN puts the filled 5f levels of uranium too high and the empty ones too low, so the real gap may be much wider than r²SCAN's.", "r²SCAN+rVV10 can choose the wrong magnetic order, or give one to a crystal that really has none."], "caution": "Some of these results are doubtful; see the notes after them.", "values": {"electron_mass_mₑ": 10, "electron_masses_by_direction_mₑ": {"along b": 3.5, "at 14° from [10−1]": "over 50", "at 12° from [101]": "over 50"}, "electron_density_of_states_mass_mₑ": 8.0, "effective_density_of_conduction_states_at_300_K_per_cm3": 5.7e+20, "distance_to_the_next_conduction_band_of_its_spin_eV": 0.12, "hole_mass_mₑ": 2.1, "hole_masses_by_direction_mₑ": {"along b": 0.71, "along [101]": "over 50", "at 2° from [10−1]": "over 50"}, "hole_density_of_states_mass_mₑ": 5.1, "effective_density_of_valence_states_at_300_K_per_cm3": 2.9e+20, "distance_to_the_next_valence_band_of_its_spin_eV": 0.3}, "structure": {"cell": {"a": 7.207, "b": 4.244, "c": 7.431, "beta": 109.41}, "sites": [["Na", "1a", 0, 0, 0], ["Na", "1f", 0, 0.5, 0.5], ["Pb", "1e", 0.5, 0.5, 0], ["U", "1g", 0.5, 0, 0.5], ["Se", "2m", 0.2612, 0, 0.7295], ["Se", "2n", 0.264, 0.5, 0.2688]], "relaxed_in": "r²SCAN+rVV10", "starting_structure": "a calculated one from the Alexandria database"}, "ground_state": {"method": "r²SCAN+rVV10", "program": "dft", "energy_above_hull_meV_per_atom": 15, "magnetic_order": "antiferromagnetic", "kind_of_order_is_decided_in_this_method": false}, "notes_on_the_results": {"notes": ["Electrons: 3.55 mₑ along b, 140 at 14° from [10−1] and 210 at 12° from [101], with a harmonic mean of 10.2. Their density-of-states mass, with all bands and valleys, is 7.98 mₑ. At the edge's own wavevector, the next band of its spin lies 0.18 eV higher. Among the states within 0.1 eV of the edge, that vertical distance falls to about 0.12 eV.", "Holes: 0.71 mₑ along b, 120 along [101] and 6700 at 2° from [10−1], with a harmonic mean of 2.11. Their density-of-states mass, with all bands and valleys, is 5.06 mₑ. At the edge's own wavevector, the next band of its spin lies 0.38 eV lower. Among the states within 0.1 eV of the edge, that vertical distance falls to about 0.30 eV.", "The gap of these bands, 0.69 eV, is well under HSE06's, 1.94, so their edges may be other states than the real ones, or have other shapes.", "The magnetic cell is twice as large as the crystal's primitive cell. That folds the bands, so the next band can be the same one, brought from another wavevector.", "The remaining notes are on the crystal's structure and ground state.", "The magnetic order is undecided, since the lowest states are too close to rank with confidence.", "The gap depends on the order: in r²SCAN+rVV10 and on the same k-points, another state, with a net moment of 2.0 μB per formula unit, has a gap that is 0.08 eV narrower."], "on_the_method": {"known_error": "We have no test on magnets or on bands as narrow as its electrons', whose masses depend strongly on the functional, and whose real carriers often hop as small polarons."}}, "run_times": {"this_property": ["r²SCAN+rVV10 single point with band energies, 6 runs (16 atoms, 100 k-points, spin-polarised): from 29 s (bands at 1 k-point) to 1.9 min (bands at 320 k-points) on 16 vCPUs, summing to 6.8 min.", "BoltzTraP2, band interpolation and Boltzmann transport (16 atoms, 10 bands, 334 irreducible k-points): 5 s on 4 vCPUs (AMD EPYC).", "Together these used 1.8 vCPU-hours."]}}